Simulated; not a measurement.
{"formula": "Ba4Ta2O9", "space_group": "P6_3/m", "property": "point defect", "of": {"defect": "interstitial Ba"}, "method": {"name": "r²SCAN supercell at one k-point, searched from several starting structures in PBEsol, corrected for its size, and set against HSE06's band edges", "program": "VASP 6.6.1, with our DFT code for the band edges and the permittivity, and pydefect 0.10.1 for the correction", "known_error": "This sort of defect wasn't checked systematically, but donors' levels deeper than 0.1 eV were 0.4 eV from measured ones on average, and anion vacancies' 0.6 eV; formation energies were 0.5 eV off for Schottky and Frenkel pairs, nearly all in halides, and a like calculation of neutral oxygen vacancies was 0.8 eV off."}, "notes": ["Charges from +2 to −2 were calculated, in a supercell of 90 atoms whose images lie 10.6 Å apart. There, at one mean-value k-point, away from Γ, VASP relaxed ten defect structures with PBEsol, and then, with r²SCAN, the best at each charge that the defect held. A relaxation stops, often at its first step in the second functional, once it is predicted to gain under 4 meV more in the first or 8 meV in the second, and that gain is counted. One that runs out of steps may have up to 50 meV left. The size correction (after Kumagai and Oba) uses a static permittivity of 13.6 to 18.7 by axis.", "Only its likeliest places were calculated, so a lower one may have been missed. Only the nearest neighbours are listed, so longer bonds may be left out.", "The remaining notes are on the crystal's structure and ground state.", "In a wide-gap oxide of Ti, V, Nb, Ta, Mo or W, the gap in r²SCAN is typically 0 to 15% below the measured edge of absorption, by our tests."], "caution": "Some of these results are doubtful; see the notes after them.", "values": {"stable_charges": null, "transition_levels": null, "formation_energy_with_fermi_level_at_valence_band_top_eV": null, "formation_energy_with_fermi_level_in_mid_gap_eV": null}, "structure": {"cell": {"a": 6.095, "c": 16.528}, "sites": [["Ba", "2a", 0, 0, 0.25], ["Ba", "2b", 0, 0, 0], ["Ba", "4f", "1/3", "2/3", 0.1336], ["Ta", "4f", "1/3", "2/3", 0.6596], ["O", "6h", 0.4738, 0.046, 0.25], ["O", "12i", 0.1089, 0.3562, 0.6084]], "relaxed_in": "r²SCAN", "starting_structure": "a calculated one from the Materials Project"}, "ground_state": {"method": "r²SCAN", "program": "our DFT code", "energy_above_hull_meV_per_atom": 0, "magnetic_order": "none"}, "notes_on_the_results": {"notes": ["The band edges are HSE06's, by our DFT code, 5.6 eV apart. Aligned by the mean electrostatic potential, HSE06's valence-band top lies 0.73 eV below r²SCAN's, and its conduction-band bottom 0.30 eV above r²SCAN's, whose gap is 4.55 eV with the supercell's settings. These values leave out spin–orbit coupling, which hardly changes the ground state's gap. Unless it is said below, a deep level stays put while those edges move, so its depth changes by that edge's shift.", "The defect's levels aren't settled, since at a charge of −1 and −2 the whole cell rearranged. Started from the same rearrangement, the perfect supercell gains nothing that matters in PBEsol, so the rearrangement is the defect's own, and reaches too far for this cell.", "The study goes on without counting those runs of the defect, so none of the numbers below is settled. That leaves no calculated state at a charge of −1 and −2, though one there may be stable. It may lie far lower, so any formation energy below may be far too high, and any charge beyond those that were calculated is a guess. As the Fermi level rises through the gap, the defect's charge goes from +2 to +1, then 0. (+2/+1) lies 4.31 eV above the valence-band top and 1.28 eV below the conduction-band bottom. (+1/0) lies 4.38 eV above the valence-band top and 1.21 eV below the conduction-band bottom.", "At a charge of +2, it has 6 O at 2.68 to 2.81 Å, 1 Ba at 3.11 Å and 1 Ta at 3.23 Å, and 2 Ba atoms have moved 1.2 Å away from it. At a charge of +1, with one unpaired electron and 50% of the atoms' spin on one Ta, it has 6 O at 2.62 to 2.97 Å, 1 Ta at 3.07 Å and 1 Ba at 3.12 Å, and 2 Ba atoms have moved 1.0 to 1.1 Å away from it. At a charge of 0, it has 6 O at 2.57 to 3.11 Å and 1 Ta at 2.98 Å, and one Ba atom has moved 1.3 Å away from it.", "Formation energy, not settled: 0.18 eV with the Fermi level in mid-gap (−5.41 eV at the valence-band top and 3.27 eV at the conduction-band bottom), under the conditions of growth that favour the defect most, with a chemical potential, counted from the element at 0 K, of −0.24 eV for Ba, in equilibrium with elemental Ta and solid BaO from the Materials Project. Under the conditions that favour it least, it costs 4.46 eV more. Where the energy is below zero, the defect would form until it had moved the Fermi level.", "At a charge of +1 the defect can capture a hole from the valence-band top, which frees 4.31 eV. Its luminescence isn't settled, since its levels aren't, so these numbers are only for information. The atoms then move, by 5.8 amu^½ Å in mass-weighted distance, and give 0.86 eV to phonons, so the emission peaks at 3.45 eV. Of that relaxation, 0.26 eV is the correction for the cell's size, mostly for the ions' polarisation beyond it. The motion and its forces are only those within the cell. By the forces that set off that motion, the phonons' mean energy is 63 meV, and so the Huang–Rhys factor is 14. That makes the band 0.55 eV wide at half its height in the cold, and 0.60 eV at 300 K. The two states' parabolas cross 3.4 eV up, which is the classical barrier to capture without light. Any error in HSE06's gap passes into these energies.", "At a charge of −1 and −2 at least one starting structure didn't settle, or rearranged the whole cell, and is left out.", "These further numbers aren't settled. States at a charge of −1 and −2 aren't counted, since the whole cell rearranged. If they are counted, then by r²SCAN's own states, at +2, +1, 0, −1 and −2, (0/−1) lies 0.74 eV below the conduction-band bottom, and (−1/−2) lies 0.32 eV below the conduction-band bottom.", "The remaining notes are on the crystal's structure and ground state.", "The crystal's relaxation began in space group P2_1/c with 60 atoms in the primitive cell, and ended within 0.03 Å of the higher symmetry of space group P6_3/m."]}, "run_times": {"this_property": ["Our DFT code, HSE06 single point with band energies (30 atoms, 18 k-points, bands at 1 k-point): 2.2 min on 16 vCPUs (AMD EPYC).", "Our DFT code, r²SCAN single point with band energies (30 atoms, 50 k-points, bands at 4 k-points): 20 s on 4 vCPUs (AMD EPYC).", "Our DFT code, r²SCAN DFPT Γ-point phonons, permittivity and Born charges with their ground state (30 atoms, 32 k-points, further k-points of its own for the field's response): 2.1 min on 16 vCPUs (AMD EPYC).", "pydefect, finite-size charge corrections, 14 runs: 2 to 3 s each on 4 vCPUs (AMD EPYC), summing to 38 s.", "Its runs, timed or not, include those on the perfect crystal, and any on an element, but not those behind its hull of competing phases."]}}